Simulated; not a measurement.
{"title": "A matched pair for the selective deposition of Ga₂O₃: GaMe₃, with BuSH as the inhibitor, on TiN(100) and on SiO₂", "precursor": "GaMe₃ [trimethylgallium]", "inhibitor": "BuSH [butanethiol]", "co-reactant": "H₂O [water]", "series": ["Selective deposition: each precursor, after BuSH [butanethiol], on two surfaces. The first is bare TiN(100), and the second is amorphous SiO₂ with 4.1 OH per nm²"], "method": "Plane-wave PAW DFT, on periodic slabs. Learned potentials quenched any glass and proposed the poses and paths, and r²SCAN+rVV10 refined the lowest, so it gives the structures, bond lengths and charges. The other functionals' energies are single points on those structures, with hybrids only where the slab has a gap. A lower pose or path may exist, and only a few sorts of first reaction were searched. On a layer those were up to three sorts at what is left of the surface, and one attack on the inhibitor.", "known_errors": "Such calculations failed our test of whether they predict a measured selectivity. A kinetic rule, which we fixed beforehand, turned their energies into a call of growth on one surface, on the other, or with no selectivity. It was right for 22 of 50 published cases (44%), where always saying “no selectivity” is right for 25. Of the 25 selective cases it got 6 and had 3 backwards, and it called 9 of the other 25 selective. Where all the functionals agreed it was right for 19 of 38. On 24 further cases it got 11, as does that same guess. This tests the slabs, the energies and that rule together, and says nothing of any one energy's accuracy. The simpler comparisons of rates that are given here weren't tested themselves, and neither they nor the methods' agreement should be read as a forecast of whether or where a film grows. Each surface is one small, ideal patch, which is taken to stay as it is. A rate is that of the most reactive site that was found, however scarce, so a face with few such sites can seem as reactive as one with many. Steps, grain boundaries, dirt, later reactions, the precursor's decomposition in the gas and the growth of nuclei are left out, so a ratio of first steps' rates isn't a film's selectivity. This method's transition states missed our check against measurements: r²SCAN+rVV10 put 18 of 19, mostly of small molecules on silicon and metals, lower against the gas than experiments do, and was off by 0.38 eV on average (76% of their mean size, or 3.7 decades in a rate at 250 °C), and rev-vdW-DF2 by 0.30 eV (59%). A second check judged r²SCAN+rVV10's mean errors by pass marks that we fixed beforehand. Its measurements are mostly of small molecules, and its desorptions mostly of weakly bound ones, near 200 K. The 55 free-energy barriers to desorption from metals were 22% off, mostly too high, which passes, but is no better than guessing one value for all (rev-vdW-DF2 was 30% off, mostly too low, and misses). Without Au and Ag r²SCAN+rVV10's error is 32%, which would miss. The 31 on bare oxides and graphite were 18% off, which passes (rev-vdW-DF2 was 29% off, and misses). The 20 prefactors of desorption were 1.5 decades off, mostly too high, which only just passes, but is no better than guessing one value for all. The 16 free-energy barriers to a first reaction on metals were 26% off, mostly too low, which misses (rev-vdW-DF2 was 26% off, mostly too low, and misses). The 14 free-energy barriers to a layer's decomposition on metals were 51% off, mostly too high, which misses, and is no better than guessing one value for all (rev-vdW-DF2 was 50% off, and misses). The worst was four times too high, in a perfect layer that left its fragments no free site, and 3 more layers gave no value. The 10 chances that a precursor reacts at a collision were 4.2 decades off, too high in 8, which misses, and is no better than guessing one value for all (rev-vdW-DF2 was 4.0 decades off, too high in 8, and misses). About half of those references are our estimates from the dose that saturates a face, whereas the calculation is for its best site. The 12 chances that H₂ or CH₄ reacts at a collision with a metal were 1.6 decades off, too high in 12, which passes (rev-vdW-DF2 was 1.0 decades off, too high in 10, and passes). The 43 full layers' densities were 27% off, which misses. On metals the outcome was right for 42 of 43 molecules that react on heating, and 18 of 27 that leave whole, which misses. Another 5 of its slowest cases hadn't ended. No rate was checked for a precursor of Mo, Ru or Hf, on a native oxide, or for any precursor on a layer. The SiO₂ slab isn't in its lowest form. The values here count from the slab as it was prepared, unless they say otherwise.", "definitions": "Energies are electronic ones, in eV, with no zero-point term. A binding energy, a top and a reaction energy count from the surface and the molecule apart, and are negative where they lie lower. A reaction's top is its highest saddle, or what stands in for one, and its products may lie higher still. Its barrier is that top above the whole molecule's bound state, as it's given. No barrier was searched between that state and the gas or a path's start, so the desorption barrier is taken as the binding's size. A reaction's values are those of the site where its path was followed, and its product may lie lower at another. A table of the fastest reaction's rates takes each method's own fastest at each temperature. But on a layer each reaction's way in from the gas was followed too, and gives the top where it's the harder step. A layer's loss counts from the intact layer, with any co-reactant apart. It's that of one of the better-held molecules, so a weaker one may go sooner, and the last ones later. A method that has no value for it is given r²SCAN+rVV10's in the fates. Those and the uptakes are a freshly dosed layer's, before any co-reactant. A star marks what is bound to the surface, and ·H a molecule or ligand that has taken up a hydrogen.", "rates": {"about": "Rates are by transition-state theory, from each named method's energies on r²SCAN+rVV10's structures, with a value for each temperature. The spread is the range of the methods' logarithms. rev-vdW-DF2 and optB88-vdW are close kin, so their agreement shows little. Gases are ideal, with their translation, rigid rotation, symmetry number and spin. Calculated vibrations are r²SCAN+rVV10's harmonic ones, of the whole molecule and of the surface's light atoms that it engages. A small imaginary one counts as real, and any under 50 cm⁻¹ is raised to that. Estimated vibrations come from a rule of ours, which turns a gas's rigid motions into soft vibrations and is fitted to calculated ones, so their prefactors are only typical ones. On 919 calculated states, most of them outside that fit, it misses the free energy's thermal part by 12% on average (about 13-fold in a rate at 280 °C), and by far more with bulky ligands, so it's shifted to match a like calculated state where there is one. For a bulky precursor that is bonded or reacting on an insulator's layer, that shift instead comes from fits of ours to how tightly its structure is held, made on about 4,000 calculated states. With each face left out in turn, they miss those states' thermal part by 5% on average (about threefold in a rate at 250 °C). They're less sure in the most crowded states, and at a top that is no saddle. On a conductor's layer the same fits are used, and are less sure, since they were made on insulators. They're corrected there by half of their mean miss on the clean face, for that precursor or else for others. Every site is taken to cover 0.2 nm², to match the calculated one, to ignore its neighbours and to trap each molecule that strikes it while it's empty. Desorption follows from that by detailed balance. “At once” marks a constant over kT/h, about 10¹³ s⁻¹, where this theory fails and no spread is given. A reaction's rate is how fast an unreacted site is converted for good, if that were its only reaction. A product can fall back until its by-product leaves, or until a further step uses it up, which is assumed to take a second. Only the time that a site spends unreacted is counted, so a rate can exceed that step's. A layer's group that leaves as a molecule counts as lost only once it's in the gas. An H atom that splits off an arriving molecule on a metal is assumed not to return. The rate includes the wait for a molecule, so it can't exceed the collisions, and methods that all reach that limit may still differ on the barrier. Tunnelling, other conformers and a weakly bound molecule's free gliding are left out, so the spread isn't the whole error. These are single steps on an ideal face, and not rates of growth.", "celsius": [150, 250, 350], "pressures_Pa": {"precursor": 10, "inhibitor": 100, "co-reactant": 100}}, "surfaces": {"TiN(100)": {"is": "bare TiN(100)", "work_function_eV": {"r²SCAN+rVV10": 2.79}}, "SiO₂": {"is": "amorphous SiO₂ with 4.1 OH per nm²", "note": "This is one patch of 1.5 nm² of one glass, whose sites differ from each other and from other patches'. It has strained small rings, and hollows about 5 Å deep.", "slab's_band_edges_from_the_vacuum_eV": {"r²SCAN+rVV10": {"highest_filled": -8.15, "lowest_empty": -1.93}, "HSE06-D3(BJ)": {"highest_filled": -9.09, "lowest_empty": -1.75}}}}, "precursor_on_the_clean_surfaces": {"TiN(100)": {"cell": "1.16 nm², 104 atoms before the gas, 3×3 k-points and 510 eV", "whole_molecule": {"held_by": "1 bond between its Ga and the face's N and 1 bond between its C and the face's Ti", "shortest_distances_Å": {"its Ga to the face's N": 2.07, "its C to the face's Ti": 2.66}, "its_most_stretched_bond": "Ga–C, by 3%", "bader_charge_of_the_bound_molecule_e": -0.15, "binding_energy_eV": {"r²SCAN+rVV10": -1.57, "rev-vdW-DF2": -1.22, "optB88-vdW": -1.33, "spread": "0.35 eV (22%)"}, "vibrations": "calculated", "desorption": {"log10_prefactor_per_second_at_250_C": 18.9, "log10_rate_constant_per_second": {"r²SCAN+rVV10": [1.3, 4.7, 7.0], "rev-vdW-DF2": [5.6, 8.2, 9.9], "optB88-vdW": [4.2, 7.1, 8.9], "spread": [4.3, 3.5, 2.9]}}}, "fastest_reaction_by_r²SCAN+rVV10_at_250_C": {"equation": "GaMe₃ → C₃H₈Ga* + H*, by C–H scission, on the face's metal atoms", "doubts": ["Some of these results are doubtful; see the notes after them."], "sort": "scission of one of its C–H bonds on the face's metal atoms", "lengths_at_its_top_Å": {"C–H, parting": 1.76}, "bader_charge_of_the_gas's_atoms_at_its_end_e": -1.04, "reaction_energy_eV": {"r²SCAN+rVV10": -0.57, "rev-vdW-DF2": -0.05, "optB88-vdW": -0.27, "spread": "0.52 eV (91%)"}, "vibrations": "calculated", "log10_prefactor_per_second_at_250_C": 12.8, "notes_on_the_results": {"doubts": ["By r²SCAN+rVV10 at 250 °C its H could return within a second, so its rate holds only if that H is carried off."]}}, "other_reactions": [{"equation": "GaMe₃ → C₃H₈Ga* + H*, by C–H scission, with the H going to the face's N", "r²SCAN+rVV10": {"reaction_energy_eV": -0.26}, "notes_on_the_results": {"doubts": ["At 250 °C its product mostly falls back."]}}, {"equation": "GaMe₃ → GaMe₂* + Me*", "doubts": ["Some of these results are doubtful; see the notes after them."], "r²SCAN+rVV10": {"reaction_energy_eV": -0.92}, "notes_on_the_results": {"doubts": ["At 250 °C its product mostly falls back.", "Its saddle is very loose, or another motion's."]}}]}, "SiO₂": {"cell": "1.45 nm², 101 atoms before the gas, 1×1 k-points and 540 eV", "whole_molecule": {"held_by": "1 bond between its Ga and the face's O", "shortest_distances_Å": {"its Ga to the face's O": 2.28}, "bader_charge_of_the_bound_molecule_e": 0.02, "binding_energy_eV": {"r²SCAN+rVV10": -0.8, "rev-vdW-DF2": -0.57, "optB88-vdW": -0.76, "HSE06-D3(BJ)": -0.73, "ωB97M-V": -0.8, "spread": "0.23 eV (29%)"}, "vibrations": "calculated", "desorption": {"log10_prefactor_per_second_at_250_C": 17.9, "log10_rate_constant_per_second": {"r²SCAN+rVV10": [9.7, 11.3, 12.3], "rev-vdW-DF2": [12.5, "at once", "at once"], "optB88-vdW": [10.2, 11.7, 12.7], "HSE06-D3(BJ)": [10.6, 12.0, 12.9], "ωB97M-V": [9.8, 11.4, 12.4], "spread": [2.8, null, null]}}}, "fastest_reaction_by_r²SCAN+rVV10_at_250_C": {"equation": "O–H* + GaMe₃ → O–GaMe₂* + CH₄", "sort": "exchange of its Me with the face's O–H", "lengths_at_its_top_Å": {"O–H, parting": 1.23, "Ga–C, parting": 2.15, "H–C, forming": 1.41, "Ga–O, forming": 3.04}, "reaction_energy_with_the_by_product_in_the_gas_eV": {"r²SCAN+rVV10": -1.68, "rev-vdW-DF2": -1.6, "optB88-vdW": -1.73, "HSE06-D3(BJ)": -1.64, "ωB97M-V": -1.62, "spread": "0.13 eV (8%)"}, "desorption_barrier_of_the_by_product_eV": {"r²SCAN+rVV10": 0.11, "rev-vdW-DF2": 0.07, "optB88-vdW": 0.12, "HSE06-D3(BJ)": 0.09, "ωB97M-V": 0.11, "spread": "0.05 eV (45%)"}, "vibrations": "calculated", "log10_prefactor_per_second_at_250_C": 12.7}}}, "inhibitor_on_the_clean_surfaces": {"TiN(100)": {"cell": "1.16 nm², 104 atoms before the gas, 3×3 k-points and 510 eV", "whole_molecule": {"held_by": "1 bond between its S and the face's Ti", "shortest_distances_Å": {"its S to the face's Ti": 2.68}, "bader_charge_of_the_bound_molecule_e": -0.04, "binding_energy_eV": {"r²SCAN+rVV10": -1.06, "rev-vdW-DF2": -0.93, "optB88-vdW": -1.07, "spread": "0.14 eV (13%)"}, "vibrations": "calculated", "desorption": {"log10_prefactor_per_second_at_250_C": 17.6, "log10_rate_constant_per_second": {"r²SCAN+rVV10": [6.0, 8.3, 9.8], "rev-vdW-DF2": [7.6, 9.6, 10.8], "optB88-vdW": [5.9, 8.2, 9.7], "spread": [1.7, 1.4, 1.1]}}}, "fastest_reaction_by_r²SCAN+rVV10_at_250_C": {"equation": "BuSH → SBu* + H*, by S–H scission, with the H going to the face's N", "doubts": ["Some of these results are doubtful; see the notes after them."], "sort": "scission of its S–H bond at the face's N", "lengths_at_its_top_Å": {"S–H, parting": 1.55, "H–N, forming": 1.45}, "bader_charge_of_the_gas's_atoms_at_its_end_e": -0.27, "vibrations": "calculated and estimated", "log10_prefactor_per_second_at_250_C": 13.4, "notes_on_the_results": {"doubts": ["By r²SCAN+rVV10 at 250 °C its H could return within a second, so its rate holds only if that H is carried off."]}}, "other_reactions": [{"equation": "BuSH → SBu* + H*, by S–H scission, on the face's metal atoms"}, {"equation": "BuSH → SH* + C₄H₉*"}]}, "SiO₂": {"cell": "1.45 nm², 101 atoms before the gas, 1×1 k-points and 540 eV", "whole_molecule": {"held_by": "2 hydrogen bonds between its S and the face's H", "shortest_distances_Å": {"its S to the face's H": 2.17}, "bader_charge_of_the_bound_molecule_e": 0.09, "binding_energy_eV": {"r²SCAN+rVV10": -0.94, "rev-vdW-DF2": -0.9, "optB88-vdW": -1.14, "HSE06-D3(BJ)": -1.03, "ωB97M-V": -0.94, "spread": "0.24 eV (26%)"}, "vibrations": "calculated", "desorption": {"log10_prefactor_per_second_at_250_C": 17.4, "log10_rate_constant_per_second": {"r²SCAN+rVV10": [7.6, 9.5, 10.8], "rev-vdW-DF2": [8.1, 9.9, 11.1], "optB88-vdW": [5.2, 7.5, 9.1], "HSE06-D3(BJ)": [6.5, 8.6, 10.0], "ωB97M-V": [7.6, 9.5, 10.8], "spread": [2.9, 2.4, 2.0]}}}, "fastest_reaction_by_r²SCAN+rVV10_at_250_C": {"equation": "OH* + BuSH → SBu* + H₂O", "sort": "condensation of its S–H with the face's O–H group", "lengths_at_its_top_Å": {"S–H, parting": 1.68, "Si–O, parting": 1.74, "H–O, forming": 1.16, "Si–S, forming": 2.47}, "desorption_barrier_of_the_by_product_eV": {"r²SCAN+rVV10": 0.2, "rev-vdW-DF2": 0.06, "optB88-vdW": 0.13, "HSE06-D3(BJ)": 0.06, "ωB97M-V": 0.17, "spread": "0.14 eV (70%)"}, "vibrations": "calculated", "log10_prefactor_per_second_at_250_C": 11.9}, "other_reactions": [{"equation": "BuSH → SBu* + H*, by S–H scission, opening one of the face's Si–O bonds", "notes_on_the_results": {"doubts": ["At 250 °C its product mostly falls back.", "A path with a saddle 0.12 eV lower was passed over, for its poorer product or its other stages."]}}]}}, "inhibitor_layers": {"TiN(100)": {"form": "a layer of C₄H₉S from BuSH, held by S–Ti bonds (BuSH → C₄H₉S* + ½ H₂)", "doubts": ["Some of these results are doubtful; see the notes after them."], "molecules_in_the_cell": 10, "molecules_per_nm2": 5.6, "height_Å": 7.6, "bonds_to_the_face": {"S–Ti": {"for_each_molecule": 1.8, "mean_Å": 2.59}}, "share_of_the_face_hidden_from_above": 1.0, "widest_opening_from_above_Å": 0.1, "widest_opening_with_one_missing_Å": 0.3, "energy_of_adding_the_first_eV": {"r²SCAN+rVV10": -1.57, "rev-vdW-DF2": -1.33, "optB88-vdW": -1.49, "spread": "0.24 eV (15%)"}, "loss_by_heat": {"equation": "C₄H₉S* → C₄H₉* + S*", "doubts": ["Like thiolates on this face pass their alkyl to a neighbour's S, over far lower tops. No such path was calculated here, so the layer may go sooner than this.", "Some of these results are doubtful; see the notes after them."], "reaction_energy_eV": {"r²SCAN+rVV10": 2.25, "rev-vdW-DF2": 2.47, "optB88-vdW": 2.38, "spread": "0.22 eV (10%)"}, "vibrations": "calculated and estimated", "notes_on_the_results": {"doubts": ["By r²SCAN+rVV10 at 250 °C its product mostly falls back, so its rate of crossing is an upper limit on its decomposing by this path.", "A stretch of its way has no located saddle, and a higher one may lie there.", "In C₄H₉S* → C₄H₉* + S* nothing was followed to the gas. Its products lie where the path ended, which may be far above their lowest places. So the molecule may decompose nearly as fast as it crosses that top.", "The layer is crowded, in that its weakest molecule gains up to 0.6 eV less than a lone one in r²SCAN+rVV10. Any one molecule's loss can relieve that, so a fast loss may only thin the layer."]}}, "loss_by_H₂O": {"equation": "C₄H₉S* + H₂O → BuSH + OH*", "doubts": ["Some of these results are doubtful; see the notes after them."], "reaction_energy_with_the_by_product_in_the_gas_eV": {"r²SCAN+rVV10": 0.36, "rev-vdW-DF2": 0.4, "optB88-vdW": 0.53, "spread": "0.17 eV (47%)"}, "vibrations": "calculated", "log10_rate_per_molecule_per_second": {"r²SCAN+rVV10": [4.9], "rev-vdW-DF2": [4.6, 4.9, 4.6], "optB88-vdW": [3.1, 4.0, 4.5]}, "notes_on_the_results": {"doubts": ["This is of H₂O's binding. The face has rearranged under the bound molecule, in that 1 of its Ti–S bonds parted. The binding includes that, and no barrier to it was searched for.", "The layer is crowded, in that its weakest molecule gains up to 0.6 eV less than a lone one in r²SCAN+rVV10. Any one molecule's loss can relieve that, so a fast loss may only thin the layer."]}}, "notes_on_the_results": {"doubts": ["The program warned of the cell with 8 molecules (density in vacuum).", "The program warned of the cell with 10 molecules (density in vacuum).", "The program warned of the cell with 11 molecules (density in vacuum)."]}}, "SiO₂": {"form": "a layer of C₄H₉S from BuSH, held by S–Si bonds, in place of some of the face's OH (BuSH + OH* → C₄H₉S* + H₂O)", "molecules_in_the_cell": 5, "molecules_per_nm2": 3.4, "height_Å": 3.5, "bonds_to_the_face": {"S–Si": {"for_each_molecule": 1.0, "mean_Å": 2.11}}, "share_of_the_face_hidden_from_above": 0.94, "widest_opening_from_above_Å": 1.6, "widest_opening_with_one_missing_Å": 2.4, "face's_protons_left_in_the_cell": {"O–H": 1}, "energy_of_adding_the_first_eV": {"r²SCAN+rVV10": 0.24, "rev-vdW-DF2": 0.19, "optB88-vdW": 0.06, "HSE06-D3(BJ)": 0.06, "ωB97M-V": 0.2, "spread": "0.18 eV (75%)"}, "notes_on_the_results": {"doubts": ["By r²SCAN+rVV10 this form wouldn't be taken up in 100 s at 100 Pa and then stay for a second, between 100 and 300 °C, so the layer may not form.", "At 200 °C, with the inhibitor at 100 Pa and what it gives off at 0.1 Pa, this layer's free energy is about 1.7 eV a cell above that of the clean face, by r²SCAN+rVV10 and a lone molecule's thermal terms. So it would fill only with more of the inhibitor, or less of that gas."]}}}, "precursor_on_a_full_layer": {"TiN(100)": {"cell": "1.78 nm², with 300 atoms in the slab and its layer, 2×2 k-points and a cutoff of 510 eV", "not_searched": ["The clean face's reaction GaMe₃ → C₃H₈Ga* + H*, by C–H scission, with the H going to the face's N wasn't searched here.", "The products of scission of one of its C–H bonds on the face's metal atoms didn't keep their bonds as DFT relaxed them."], "whole_molecule": {"held_by": "no bond or hydrogen bond, going by distances", "shortest_distances_Å": {"its Ga to an inhibitor's H": 2.43}, "height_of_its_Ga_above_the_undisturbed_layer's_highest_heavy_atom_Å": 2.8, "bader_charge_of_the_bound_molecule_e": -0.01, "binding_energy_eV": {"r²SCAN+rVV10": -0.38, "rev-vdW-DF2": -0.32, "optB88-vdW": -0.47, "spread": "0.15 eV (39%)"}, "vibrations": "estimated", "desorption": {"log10_rate_constant_per_second": {"r²SCAN+rVV10": [12.9, "at once", "at once"], "rev-vdW-DF2": ["at once", "at once", "at once"], "optB88-vdW": [11.8, 12.7, "at once"]}}}, "notes_on_the_results": {"doubts": ["The search met a form of the layer that lies 0.61 eV below the one that it was given, and its energies count from that."]}}, "SiO₂": "It wasn't calculated, since this layer isn't shown to stay at any of these temperatures, by any of the methods."}, "precursor_on_a_layer_with_one_molecule_missing": {"TiN(100)": {"cell": "1.78 nm², with 286 atoms in the slab and its layer, 2×2 k-points and a cutoff of 510 eV", "not_searched": ["The clean face's reaction GaMe₃ → C₃H₈Ga* + H*, by C–H scission, with the H going to the face's N wasn't searched here.", "The products of scission of one of its C–H bonds on the face's metal atoms didn't keep their bonds as DFT relaxed them."], "whole_molecule": {"held_by": "no bond or hydrogen bond, going by distances", "shortest_distances_Å": {"its Ga to an inhibitor's H": 2.71}, "height_of_its_Ga_above_the_undisturbed_layer's_highest_heavy_atom_Å": 1.7, "bader_charge_of_the_bound_molecule_e": 0.0, "binding_energy_eV": {"r²SCAN+rVV10": -0.42, "rev-vdW-DF2": -0.37, "optB88-vdW": -0.54, "spread": "0.17 eV (40%)"}, "vibrations": "estimated", "desorption": {"log10_rate_constant_per_second": {"r²SCAN+rVV10": [12.4, "at once", "at once"], "rev-vdW-DF2": ["at once", "at once", "at once"], "optB88-vdW": [11.0, 12.0, 12.7]}}}, "notes_on_the_results": {"doubts": ["The search met a form of the layer that lies 0.19 eV below the one that it was given, and its energies count from that."]}}, "SiO₂": "It wasn't calculated, since this layer isn't shown to stay at any of these temperatures, by any of the methods."}, "comparison": {"about": "These are calculated steps on ideal slabs, and no forecast of whether or where a film grows, even where the methods agree. A rule that we built on such steps called 22 of 50 published cases of selective deposition rightly (44%), where always saying “no selectivity” gets 25. What follows comes from the same states as the rates above. The precursor's uptake is how often an empty site gains it for at least a second. Where the bound molecule stays that long, every collision is assumed to count, less any that a calculated saddle before that state turns back. Otherwise it's the collisions times the chance of its likeliest reaction that leaves its central atom there. It has a range where a product can fall back or carry that atom off, or where the whole molecule, if it ignored its neighbours, would fill most sites but leaves within a second, as the further step that uses that state up takes a second or no time. Where r²SCAN+rVV10 has a by-product leave within that second, its calculated exit is the further step, and gives no range. By our own criterion the inhibitor stays where a lone molecule takes the layer's form within 100 s at 100 Pa, and then can't return to the gas within a second. A form that loses an H to a metal, or an acidic one to a bare metallic nitride's N or a metal's adsorbed O (whose hop to the metal is assumed), stays instead unless it's over 0.2 eV uphill in free energy, with that H adsorbed or gone as H₂ at 0.1 Pa, and always where we lack the H's energy. The layer is then taken to be complete, unless heat removes one of its molecules, or takes one over the top of a scission on a metal (other than a β hydrogen's), within a second, which may only thin it, and the precursor then has no rate. Nor has it where a form that wouldn't last crosses such a top, or loses one of two fragments other than H, sooner than it returns to the gas. Otherwise, where no form stays the surface is taken to be clean, though a few molecules may still break there, and where only another form does, whose layer wasn't calculated, the precursor has no rate. A layer is full by our own cut-off on what a further molecule gains, and a missing molecule's site is as it was before the inhibitor came. Further bonds, cross-links and reactions of a molecule's leftover ligands are left out, and only a few sorts of loss were searched. A form that has given off a by-product is assumed not to return, though on a hydroxylated oxide it might, by taking a neighbouring OH's proton.", "the_inhibitor's_fate": {"TiN(100)": {"note": "These leave out a possible way of decomposing, which wasn't searched.", "r²SCAN+rVV10": ["stays", "stays", "stays"], "rev-vdW-DF2": ["stays", "stays", "stays"], "optB88-vdW": ["stays", "stays", "stays"]}, "SiO₂": {"r²SCAN+rVV10": ["reacts too slowly to stay", "reacts too slowly to stay", "reacts too slowly to stay"], "rev-vdW-DF2": ["reacts too slowly to stay", "reacts too slowly to stay", "reacts too slowly to stay"], "optB88-vdW": ["reacts too slowly to stay", "reacts too slowly to stay", "reacts too slowly to stay"], "HSE06-D3(BJ)": ["reacts too slowly to stay", "reacts too slowly to stay", "reacts too slowly to stay"], "ωB97M-V": ["reacts too slowly to stay", "reacts too slowly to stay", "reacts too slowly to stay"]}}, "log10_of_the_precursor's_uptake_on_TiN(100)_over_that_on_SiO₂": {"without the inhibitor": {"r²SCAN+rVV10": ["-7.8 to 0.4", "-7.2 to -2.6", "-6.2 to -2.3"], "rev-vdW-DF2": ["-11.6 to -5.6", "-9.6 to -4.7", "-8.2 to -4.0"], "optB88-vdW": ["-10.4 to 0.1", "-9.8 to -5.0", "-8.4 to -4.3"], "spread": [6.0, 2.6, 2.2]}}, "at_250_C": {"the inhibitor": "By r²SCAN+rVV10, on TiN(100) the inhibitor stays, and on SiO₂ it reacts too slowly to stay. On TiN(100) the layer's form lasts only if the H that it loses is carried off. On TiN(100) H₂O removes a better-held molecule of the layer in about 10^-5 s (C₄H₉S* + H₂O → BuSH + OH*, +0.4 eV), which may only thin it, as it's crowded. What that leaves can differ from the calculated gap. On TiN(100) the layer may decompose far sooner than calculated, by a scission that wasn't searched.", "without the inhibitor": "By r²SCAN+rVV10, on TiN(100) the precursor is taken up by reacting (GaMe₃ → C₃H₈Ga* + H*, by C–H scission, on the face's metal atoms), at about 10^-4 s⁻¹, or at about 10^1 s⁻¹ if the product of another path (GaMe₃ → C₃H₈Ga* + H*, by C–H scission, with the H going to the face's N), which can fall back, is used up at once. On TiN(100) that holds only if the H that it loses doesn't return. On SiO₂ the precursor is taken up by reacting (O–H* + GaMe₃ → O–GaMe₂* + CH₄), at about 10^3 s⁻¹. Its calculated uptake is at least tenfold faster on SiO₂ by all 3 methods."}}, "run_times": {"about": "Measured hours of all the calculations that this pair draws on, most of which other records share. A card is a GPU.", "programs": ["dft", "dft", "PET-MAD-S 1.6.0", "simple-dftd3 1.7"], "r²SCAN+rVV10": {"core_hours": 2007.06}, "rev-vdW-DF2": {"core_hours": 211.91}, "optB88-vdW": {"core_hours": 195.7}, "HSE06-D3(BJ)": {"core_hours": 7.3, "card_hours": 0.09}, "ωB97M-V": {"core_hours": 45.64, "card_hours": 0.16}, "searches, and other runs": {"core_hours": 1055.07, "card_hours": 0.23}}}